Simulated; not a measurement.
{"formula": "Pd5AuZn6", "space_group": "Cmmm", "property": "relaxed structure and formation energy", "method": {"name": "r²SCAN", "program": "dft", "known_error": "On alloys and other crystals with few anions or none in our tests, it missed measured formation enthalpies by 0.05 eV per atom and volumes by 1.5% on average. Its competing phases and elements may have used any of our builds. Put on one zero, their energies agreed within 0.13 meV per atom in nine of ten, but about one magnetic run in fifty ended in another state."}, "notes": ["A learned potential took the relaxation's first steps, and DFT finished it. No distortion of lower symmetry was looked for, except any that an order of spins or orbitals brings, so the crystal may be unstable against one.", "The values with spin–orbit coupling rest on a further run, with no atom moved. All the others leave it out.", "The hull is built from a list of measured and predicted phases of these elements, in the same method. Most of those were relaxed by a learned potential and then loosely by DFT, which in a few left the potential's cell as it was.", "In our tests the cohesive energies of 22 transition metals missed by 0.4 eV per atom on average, and a compound carries its elements' errors in proportion.", "The states at the Fermi level are averaged over about 0.1 eV.", "A label such as Pd1 counts that element's sites, in the structure's order.", "The formation energy is relative to fcc Pd (ferromagnetic in r²SCAN, unlike the real metal; the moments lower that metal by about 10 meV per Pd atom), fcc Au and hcp Zn."], "caution": "Some of these results are doubtful; see the notes after them.", "structure": {"cell": {"a": 4.034, "b": 12.102, "c": 6.982}, "sites": [["Pd", "2a", 0, 0, 0], ["Pd", "4i", 0, 0.3338, 0], ["Pd", "4j", 0, 0.334, 0.5], ["Au", "2d", 0, 0, 0.5], ["Zn", "4l", 0, 0.5, 0.2417], ["Zn", "8n", 0, 0.1694, 0.2458]], "relaxed_in": "r²SCAN", "before_relaxation": {"source": "a calculated one from the Alexandria database", "space_group": "Cmmm", "cell": {"a": 4.41, "b": 13.215, "c": 6.067}, "sites": [["Pd", "2a", 0, 0, 0], ["Pd", "4i", 0, 0.3346, 0], ["Pd", "4j", 0, 0.334, 0.5], ["Au", "2d", 0, 0, 0.5], ["Zn", "4l", 0, 0.5, 0.2438], ["Zn", "8n", 0, 0.1697, 0.2471]]}}, "values": {"formation_energy_eV_per_atom": -0.531, "energy_above_hull_meV_per_atom": 4, "cohesive_energy_eV_per_atom": 3.26, "band_gap_eV": 0.0, "states_at_fermi_level_per_eV_per_atom": 0.23, "unenhanced_sommerfeld_coefficient_mJ_per_K2_per_mol_of_atoms": 0.54, "density_g_per_cm3": 10.93, "volume_Å3_per_atom": 14.2, "magnetic_order": "none", "formation_energy_with_spin_orbit_eV_per_atom": -0.531, "band_gap_with_spin_orbit_eV": 0.0, "states_at_fermi_level_with_spin_orbit_per_eV_per_atom": 0.23, "dimensions_of_bonding": 3, "is_polar": false, "nearest_neighbours_Å": {"Pd–Zn": 2.63, "Au–Zn": 2.71}, "neighbours": {"Pd1": "8 Zn (4 at 2.63 and 4 at 2.67 Å) and 4 Pd at 2.85 Å [cuboctahedron]", "Pd2": "8 Zn (4 at 2.63 and 4 at 2.65 Å) and 4 Pd (2 at 2.85 and 2 at 2.86 Å) [cuboctahedron]", "Pd3": "8 Zn (2 at 2.67, 4 at 2.69 and 2 at 2.70 Å), 2 Au at 2.85 Å and 2 Pd at 2.86 Å [cuboctahedron]", "Au": "8 Zn at 2.71 Å and 4 Pd at 2.85 Å [cuboctahedron]", "Zn1": "6 Pd (4 at 2.63 and 2 at 2.70 Å), 2 Au at 2.71 Å and 4 Zn at 2.88 Å [cuboctahedron]", "Zn2": "7 Pd at 2.63 to 2.69 Å, 1 Au at 2.71 Å and 4 Zn (2 at 2.81 and 2 at 2.88 Å) [cuboctahedron]"}, "lowest_mixture_of_other_formulas": [{"formula": "PdZn", "space_group": "P4/mmm", "share_of_atoms": 0.833, "formation_energy_eV_per_atom": -0.596, "structure_is_from": "the Materials Project"}, {"formula": "AuZn", "space_group": "P2_13", "share_of_atoms": 0.167, "formation_energy_eV_per_atom": -0.232, "structure_is_by_analogy": true}], "energy_above_that_mixture_meV_per_atom": 4}, "notes_on_the_results": {"notes": ["The crystal's relaxation moved far from the starting structure.", "The AuZn in the mixture lies 10 meV per atom below a measured form, which is in space group Pm-3m (COD 1510322).", "Another structure of this formula, one from Alexandria in space group Cmmm too, with much the same sites, lies 12 meV per atom above the crystal.", "No lower state came from starting with parallel spins."]}, "run_times": {"relaxation_and_ground_state": ["The learned potential PET-MAD, first guess at the structure, which DFT may not use (12 atoms): 16 s on 4 vCPUs (AMD EPYC).", "r²SCAN single point, 5 runs (12 atoms): from 17 s (48 k-points, spin-polarised) to 36 s (480 k-points) on 4 vCPUs (AMD EPYC), summing to 2.0 min.", "r²SCAN relaxation, 3 runs (12 atoms): from 7 s (216 k-points, 2 steps) to 27 s (216 k-points, 15 steps) on 16 vCPUs (AMD EPYC), summing to 52 s.", "r²SCAN single point with band energies (12 atoms, 300 k-points, bands at 204 k-points): 17 s on 16 vCPUs (AMD EPYC).", "r²SCAN single point with density of states (12 atoms, 144 k-points, 1,152-point k-mesh for the density of states): 13 s on 16 vCPUs (AMD EPYC).", "r²SCAN+SOC single point with density of states (12 atoms, 144 k-points, 1,152-point k-mesh for the density of states): 47 s on 16 vCPUs (AMD EPYC).", "Together these used 44 vCPU-minutes."]}}